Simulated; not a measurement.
{"formula": "ScHf4Zr4", "space_group": "I4/mmm", "property": "orbital make-up of the electronic states", "method": {"name": "r²SCAN, with Löwdin's projections of the states", "program": "our DFT code", "known_error": "In our tests on 61 crystals, our DFT code and VASP agreed within 0.05 eV on a centre and 1 point on a share nine times in ten, but another choice of orbitals often changes a share by 10 to 60% of itself, and typically moves a centre by 0.1 eV, or by 0.3 for an early metal's d and 0.7 for a metal's p."}, "notes": ["Our DFT code projects the states on free atoms' orbitals, made orthogonal by Löwdin's method, and our own script averages over energy, so counts and shares are approximate.", "A shell's centre is the mean energy of the middle 80% of its filled states, over all its element's atoms, and its marks are the means around their 10% and 90% points. Its count includes its share of the bonds, so a formally empty shell has one too.", "Energies are from the Fermi level, and states are counted down to −17 eV. A shell may have gaps between its marks, so its centre is a mean and needn't be a level. Weight in a distant band can pull a mark far out, and the centre too.", "Densities of states are of both spins, and are converged to about 5%, except beside narrow peaks and in dips. Those at the Fermi level are averaged over about 0.1 eV, so beside a steep edge they take in its tail.", "The rest of the states lies in shells that aren't named, such as most elements' outer s, or in no orbital, as between the atoms. Most metals' empty p shells aren't projected on, so their neighbours' counts and shares take in part of that weight.", "The d shell of Sc is wide enough to take in part of the neighbours' states, so its weight in the filled states and at the Fermi level can be too high.", "These states are calculated without spin–orbit coupling, which would split Hf 5d."], "structure": {"cell": {"a": 9.639, "c": 4.464}, "sites": [["Sc", "2a", 0, 0, 0], ["Hf", "8i", 0.3391, 0, 0], ["Zr", "8h", 0.3312, 0.3312, 0]], "relaxed_in": "r²SCAN", "starting_structure": "a calculated one from the Alexandria database"}, "values": {"filled_shells": {"Sc 3d": {"electrons_per_atom": 1.7, "centre_eV": -1.19, "lower_mark_eV": -2.6, "upper_mark_eV": -0.1}, "Hf 5d": {"electrons_per_atom": 3.0, "centre_eV": -1.51, "lower_mark_eV": -3.0, "upper_mark_eV": -0.3}, "Zr 4d": {"electrons_per_atom": 3.2, "centre_eV": -1.34, "lower_mark_eV": -2.9, "upper_mark_eV": -0.2}}, "states_at_the_fermi_level_per_eV_per_atom": 1.39, "mean_states_per_eV_per_atom_in_ranges_from_the_fermi_level": {"−1.5 to 0 eV": 1.18, "−0.3 to 0 eV": 1.39, "0 to 0.3 eV": 1.36, "0 to 1.5 eV": 1.23}, "shares_at_the_fermi_level_percent": {"Zr 4d": 38, "Hf 5d": 34, "Sc 3d": 11, "the rest": 17}, "states_at_the_fermi_level_per_eV_per_atom_of_its_element": {"Sc 3d": 1.36, "Hf 5d": 1.07, "Zr 4d": 1.2}}, "ground_state": {"method": "r²SCAN", "program": "our DFT code", "energy_above_hull_meV_per_atom": 96, "magnetic_order": "none"}, "notes_on_the_results": {"notes": ["Within 1.5 eV of the Fermi level the density of states, per eV and atom and averaged over about 0.1 eV, is highest (1.58) at +0.40 eV. Within 1.5 eV of the Fermi level it is lowest (0.94) at +1.35 eV."]}, "run_times": {"this_property": ["Our DFT code, r²SCAN single point with density of states (9 atoms, 9×9×9 k-mesh, 16×16×16 k-mesh for the density of states): 79 s on 16 vCPUs (Intel Xeon)."]}}